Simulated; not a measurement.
{"formula": "K3Na8Fe(NO3)2(SO4)6·6H2O", "space_group": "R-3", "property": "magnetic ground state among collinear orders", "method": {"name": "r²SCAN+U+rVV10 (U = 2.5 eV on Fe)", "program": "dft", "known_error": "On oxides and halides with a U in our tests, it told rightly whether a magnet has a net moment or is an antiferromagnet in 158 of 184, missed measured ordered moments by 0.3 μB on average, and gave an order to 10 of 11 that really have none. Its competing phases and elements may have used any of our builds. Put on one zero, their energies agreed within 0.13 meV per atom in nine of ten, but about one magnetic run in fifty ended in another state."}, "notes": ["The moments are spins alone, and a site's is that within a sphere whose radius is about 0.4 of its atom's shortest bond.", "A label such as O4 counts that element's sites, in the structure's order.", "In our tests on oxides, the gap in r²SCAN with a U missed measured ones by 0.5 eV on average, and was about as often too wide as too narrow."], "caution": "Some of these results are doubtful; see the notes after them.", "values": {"magnetic_order": "ferromagnetic", "kind_of_order_is_decided_in_this_method": false, "net_moment_μB_per_formula_unit": 5.0, "magnetisation_T": 0.071, "site_moments_μB": {"Fe": 4.05, "O4": 0.07}}, "structure": {"cell": {"a": 10.745, "c": 24.734}, "sites": [["K", "9d", 0.5, 0, 0.5], ["Na", "6c", 0, 0, 0.3728], ["Na", "18f", 0.0251, 0.5031, 0.7423], ["Fe", "3b", 0, 0, 0.5], ["N", "6c", 0, 0, 0.0723], ["H", "18f", 0.0293, 0.7938, 0.693], ["H", "18f", 0.0612, 0.229, 0.6939], ["S", "18f", 0.0104, 0.498, 0.1109], ["O", "18f", 0.0045, 0.3924, 0.9193], ["O", "18f", 0.0281, 0.7439, 0.2522], ["O", "18f", 0.0554, 0.5251, 0.8354], ["O", "18f", 0.0465, 0.1631, 0.4496], ["O", "18f", 0.0638, 0.1348, 0.9279], ["O", "18f", 0.093, 0.8728, 0.6691]], "relaxed_in": "r²SCAN+U+rVV10 (U = 2.5 eV on Fe)", "starting_structure": "a measured one from the Crystallography Open Database"}, "ground_state": {"method": "r²SCAN+U+rVV10", "program": "dft", "energy_above_hull_meV_per_atom": 0}, "notes_on_the_results": {"notes": ["The magnetic order is undecided, since the lowest states are too close to rank with confidence. One of them has opposed spins and no net moment, and the values are for another. The spins lie 10.3 Å or more apart and hardly couple, so they would be paramagnetic at all but the lowest temperatures.", "This is the lowest state found from five collinear starts. With the full k-points, and relaxed only where that promised a gain, the best other state, in which the share of Fe–Fe pairs that are opposed is all at 10.32 Å, lies within 0.1 meV per Fe of it."]}}